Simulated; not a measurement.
{"formula": "CaNi2Cu", "space_group": "R-3m", "property": "Bader charges", "method": {"name": "r²SCAN, with Bader's analysis of the density", "program": "our DFT code", "known_error": "In our tests on over 100 crystals, our DFT code's and VASP's mean charges of an element differed by 0.01 e in the median, and by about 0.3 e at most, in perchlorates, where our DFT code's match a calculation with all the electrons."}, "notes": ["Sites are numbered by element in the order of the structure's list, and are given only where an element's atoms differ by 0.05 e or more.", "A Bader charge is not an oxidation state: in a salt it's usually smaller, and in an alloy it also counts how the atoms share the space.", "Our own script averages the atoms' charges, and gives any maximum of the density on a bond between two like atoms of a non-metal or metalloid to those atoms.", "Electrons between the atoms, as in an electride, count as an atom's unless the density has a maximum there."], "structure": {"cell": {"a": 4.991, "c": 24.261}, "sites": [["Ca", "3a", 0, 0, 0], ["Ca", "6c", 0, 0, 0.1391], ["Ni", "18h", 0.1667, 0.8333, 0.2518], ["Cu", "3b", 0, 0, 0.5], ["Cu", "6c", 0, 0, 0.3329]], "relaxed_in": "r²SCAN", "starting_structure": "a calculated one from the Open Quantum Materials Database"}, "values": {"mean_charges_e": {"Ca": 1.3, "Ni": -0.5, "Cu": -0.3}, "charges_of_unlike_sites_e": {"Ca1": 1.36, "Ca2": 1.26, "Cu1": -0.49, "Cu2": -0.21}, "mean_basin_volumes_Å3": {"Ca": 12.6, "Ni": 15.5, "Cu": 14.5}}, "ground_state": {"method": "r²SCAN", "program": "our DFT code", "energy_above_hull_meV_per_atom": 2, "magnetic_order": "none"}, "run_times": {"this_property": ["Our DFT code, r²SCAN single point with Bader charges (12 atoms, 500 k-points): 43 s on 4 vCPUs (AMD EPYC)."]}}